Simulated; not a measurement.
{"formula": "Li4TaN3", "space_group": "Ibca", "property": "large polarons", "method": {"name": "r²SCAN, by Fröhlich's model and Feynman's solution of it, from the band masses, the Born charges and the vibrations at Γ", "program": "dft", "known_error": "In our tests on six simple semiconductors and halides, the electrons' coupling lay within 20% of the value that follows from measurements in five (listed by Devreese, arXiv:cond-mat/0004497) and was half of it in CuCl (whose measured phonon we took from memory), and holes, edges of d or f bands and compounds of Pb, Bi or Po weren't tested."}, "notes": ["Spin–orbit coupling is left out. Where an edge is made of the levels of Ta, other than s levels, it can change that carrier's mass severalfold, and the other values change with the mass.", "Masses are in electron masses, at the polar phonons' energy from each band edge, and α is the Fröhlich coupling. The model leaves out short-range forces, which can trap a carrier whatever its α.", "Here k is in the reciprocal vectors of the cell that is given.", "The remaining notes are on the crystal's structure and ground state.", "The gap in r²SCAN is typically 20 to 30% too narrow, by our tests."], "values": {"electron_frohlich_coupling": 1.72, "electron_polaron_binding_meV": 138, "electron_polaron_mass_m_e": 1.7, "hole_frohlich_coupling": null, "hole_polaron_binding_meV": null, "hole_polaron_mass_m_e": null, "mean_longitudinal_polar_phonon_meV": 79}, "structure": {"cell": {"a": 4.886, "b": 9.678, "c": 14.094}, "sites": [["Li", "8c", 0.093, 0, 0.25], ["Li", "8e", 0, 0.25, 0.2257], ["Li", "16f", 0.0239, 0.0354, 0.0854], ["Ta", "8e", 0, 0.25, 0.419], ["N", "8d", 0.25, 0.3659, 0], ["N", "16f", 0.1819, 0.1246, 0.8364]], "relaxed_in": "r²SCAN", "starting_structure": "a measured one from the Crystallography Open Database"}, "ground_state": {"method": "r²SCAN", "program": "dft", "energy_above_hull_meV_per_atom": 0, "magnetic_order": "none"}, "notes_on_the_results": {"notes": ["ε∞ is 4.79 and ε₀ is 9.97, and 1/ε∞ − 1/ε₀, as a mean over directions, is 0.108. The longitudinal polar modes that screen most lie between 47 and 108 meV.", "Electrons, at Γ: the conductivity mass is 1.1, and α uses ⟨√m⟩² = 1.4. Summed over the polar modes, α is 1.72, and with a mean phonon of 79 meV the length √(ħ/2mω) is 5.9 Å. That is only a few atomic spacings, so the model's values are rough. The polaron is bound by 138 meV, and its mass is 1.7. With the band's anisotropy, the coupling is taken to add to the polaron's mass as α = 2.25 would in a round band. By direction and band, the masses run from about 0.52 to 6.4 or more, so one mass stands for them only roughly.", "Holes, at a point near k = (0.33, 0, 0): the conductivity mass is 2.5, and α uses ⟨√m⟩² = 2.6. Summed over the polar modes, α is 2.33, and with a mean phonon of 79 meV the length √(ħ/2mω) is 4.3 Å. The polaron is bound by 189 meV, and its mass is 4.0. So heavy a carrier, with so short a length, may really be a small polaron, which this model doesn't describe. None of these numbers for the holes counts as a value, since in r²SCAN another valley at the zone-boundary point k = (0, 0, 1), or a flat stretch of the band, lies within 0.05 eV of their edge, and the model leaves that out."]}, "run_times": {"this_property": ["r²SCAN DFPT Γ-point phonons, permittivity and Born charges with their ground state (32 atoms, 45 k-points, further k-points of its own for the field's response): 1.7 min on 16 vCPUs (Intel Xeon).", "r²SCAN single point with band energies, 2 runs (32 atoms, 45 k-points): 5 s (bands at 56 k-points) and 23 s (bands at 99 k-points) on 16 vCPUs.", "r²SCAN single point with band energies, 4 runs (32 atoms, 45 k-points): from 16 s (bands at 1 k-point) to 18 s (bands at 4 k-points) on 4 vCPUs (Intel Xeon), summing to 67 s.", "Together these used 39 vCPU-minutes."]}}